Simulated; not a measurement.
{"formula": "CaMgHgF6", "space_group": "P4_2nm", "property": "refractive index and optical absorption", "method": {"name": "r²SCAN by independent particles, moved to HSE06's gap, without excitons, local fields, phonons or spin–orbit coupling", "program": "dft", "known_error": "In our tests on 54 crystals with direct gaps over 1.2 eV, it missed the refractive index measured below the gap by 3% on average, while Abbe numbers were about a quarter too high, and absorption near the edge was often only half the measured."}, "notes": ["If p, d or f levels of Hg form a band edge, spin–orbit coupling mixes them, which can brighten a weak or forbidden transition, though not one that parity forbids, and can shrink the spread between polarisations.", "The onsets rest on HSE06's gap, which is too narrow in such halides, and leave out excitons, which lower a real edge and so take back part of that error. In our tests on five, that gap lay from 1.5 eV under the measured edge of absorption to 0.3 above it.", "The remaining notes are on the crystal's structure and ground state.", "The gap of a halide in r²SCAN is typically 25 to 35% too narrow, by our tests.", "With spin–orbit coupling a gap in r²SCAN is usually too narrow, so it needn't be nearer the real one than the gap without."], "caution": "Some of these results are doubtful; see the notes after them.", "values": {"refractive_index_at_long_wavelengths": 1.5, "electronic_permittivity": 2.26, "refractive_index_at_589_nm": 1.51, "refractive_index_at_589_nm_by_polarisation": {"across c": 1.51, "along c": 1.53}, "birefringence_at_long_wavelengths": 0.028, "birefringence_at_589_nm": 0.029, "abbe_number": 59, "onset_of_direct_absorption_at_1_per_μm_eV": 5.55, "onset_above_band_gap_eV": 0.55, "onset_of_direct_absorption_at_10_per_μm_eV": 6.53, "direct_absorption_at_589_nm_per_μm": 0, "efficiency_of_an_ideal_solar_cell_0.5_μm_thick_by_direct_absorption_percent": 0.0}, "structure": {"cell": {"a": 5.02, "c": 10.211}, "sites": [["Ca", "2a", 0, 0, 0], ["Mg", "2a", 0, 0, 0.3353], ["Hg", "2a", 0, 0, 0.6692], ["F", "4c", 0.1816, 0.1816, 0.1839], ["F", "4c", 0.1869, 0.1869, 0.4815], ["F", "4c", 0.2187, 0.2187, 0.8392]], "relaxed_in": "r²SCAN", "starting_structure": "a calculated one from the Alexandria database"}, "ground_state": {"method": "r²SCAN", "program": "dft", "energy_above_hull_meV_per_atom": 61, "magnetic_order": "none"}, "notes_on_the_results": {"notes": ["Every transition is moved up by 1.41 eV, which makes the least direct gap 5.35 eV, as in HSE06. The band gap in HSE06 is 5.00 eV, and without phonons nothing is absorbed between the two.", "The transition across r²SCAN's least direct gap, at Γ, is weak: its Kane energy 2|p|²/m is 0.01 eV, as a mean over polarisations (0.02 across c and 0.00 along c). That is summed over the 2 transitions within about 0.03 eV of the lowest. The first transition at that point whose mean Kane energy is 1 eV or more lies 1.01 eV higher.", "Some polarisation reaches 1 per μm at 5.53 eV, and at 5.73 eV all of them do, a spread of 0.20 eV. By axis, it is first reached at 5.53 eV across c and 5.73 eV along c.", "Up to 12 eV, the mean ε₂, smoothed by 0.1 eV, has peaks of 1.6 at 7.8 eV and 0.63 at 10.4 eV.", "Spin–orbit coupling, which is left out, narrows the least direct gap by 0.12 eV, and may move the onsets by as much."]}, "run_times": {"this_property": ["HSE06 single point with band energies (18 atoms, 18 k-points, bands at 4 k-points): 20 s on 16 vCPUs (Intel Xeon).", "r²SCAN single point with independent-particle optics (18 atoms, 64 k-points, 147 bands, k·p interpolation between the k-points): 81 s on 4 vCPUs (Intel Xeon).", "r²SCAN single point with independent-particle optics (18 atoms, 64 k-points, 1 k-point for the optics, 42 empty bands): 36 s on 4 vCPUs (Intel Xeon).", "Together these used 13 vCPU-minutes."]}}